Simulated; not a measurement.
{"formula": "Li3BiS3", "space_group": "R-3", "property": "effective masses", "method": {"name": "r²SCAN without spin–orbit coupling or phonons, as the bare bands' conductivity masses, averaged over each edge's carriers at 300 K", "program": "The DFT code and BoltzTraP2 26.3.1", "known_error": "Without spin–orbit coupling, masses in compounds of Tl, Pb, Bi, Po or At can be far off, and in our tests on two lead chalcogenides were about four times the measured ones or more."}, "notes": ["A carrier's mass is the harmonic mean over directions.", "The distance to the next band is the least at one k-point, among the states within 0.1 eV of the edge.", "Spin–orbit coupling on its heavy atoms can change the masses markedly.", "Coordinates of k are in the reciprocal axes of the conventional cell.", "The remaining notes are on the crystal's structure and ground state.", "Without spin–orbit coupling, the gap in r²SCAN of a compound of Pb, Bi or Po can be far wider than the real one, as it is in PbTe and Bi₂Te₃.", "With spin–orbit coupling a gap in r²SCAN is usually too narrow, so it needn't be nearer the real one than the gap without."], "values": {"electron_mass_mₑ": 0.88, "electron_masses_by_direction_mₑ": {"in the ab plane": 1.1, "along c": 0.6}, "electron_density_of_states_mass_mₑ": 4.4, "effective_density_of_conduction_states_at_300_K_per_cm3": 2.3e+20, "conduction_bottom_at": "near k = (0.54, −0.21, 0.01)", "distance_to_the_next_conduction_band_eV": 0.09, "hole_mass_mₑ": 1.3, "hole_masses_by_direction_mₑ": {"in the ab plane": 1.4, "along c": 1.2}, "hole_density_of_states_mass_mₑ": 1.2, "effective_density_of_valence_states_at_300_K_per_cm3": 3.4e+19, "valence_top_at": "zone-boundary point k = (0, 0, 1.5)", "distance_to_the_next_valence_band_eV": 0.62}, "structure": {"cell": {"a": 7.091, "c": 19.706}, "sites": [["Li", "18f", 0.012, 0.3057, 0.1205], ["Bi", "6c", 0, 0, 0.3284], ["S", "18f", 0.0097, 0.3682, 0.913]], "relaxed_in": "r²SCAN", "starting_structure": "a calculated one from the Materials Project"}, "ground_state": {"method": "r²SCAN", "program": "dft", "energy_above_hull_meV_per_atom": 31, "magnetic_order": "none"}, "run_times": {"this_property": ["r²SCAN single point with band energies, 2 runs (14 atoms, 50 k-points): 6 s (bands at 1 k-point) and 8 s (bands at 40 k-points) on 4 vCPUs (Intel Xeon).", "r²SCAN single point with band energies, 5 runs (14 atoms, 50 k-points): from 6 s (bands at 259 k-points) to 13 s (bands at 320 k-points) on 16 vCPUs, summing to 49 s.", "BoltzTraP2, band interpolation and Boltzmann transport (14 atoms, 5 bands, 696 irreducible k-points): 29 s on 4 vCPUs (Intel Xeon).", "Together these used 16 vCPU-minutes."]}}